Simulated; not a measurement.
{"formula": "KCaMoF6", "space_group": "P-31c", "property": "refractive index and optical absorption", "method": {"name": "r²SCAN+U by independent particles, moved to HSE06's gap, without excitons, local fields, phonons or spin–orbit coupling", "program": "dft", "known_error": "We have no test on magnets, and in our tests on 54 other crystals with direct gaps over 1.2 eV, it missed the refractive index measured below the gap by 3% on average."}, "notes": ["In a magnet one shift for all transitions is crude, and those within an ion's own shell, which colour many such crystals, are missing.", "The onsets share the error of HSE06's gap. In our one test on a magnet of a 4d or 5d metal HSE06's gap was about 2 eV wider than the measured one, and in 44 magnetic insulators of 3d metals it missed by 0.7 eV on average.", "The remaining notes are on the crystal's structure and ground state.", "The gap in r²SCAN+U may be too narrow, but a U on Mo or W can also open a gap in a crystal that is really a metal.", "r²SCAN+U can choose the wrong magnetic order, or give one to a crystal that really has none."], "caution": "The crystal's structure or ground state is in some doubt; see the notes after the results.", "structure": {"cell": {"a": 5.871, "c": 10.627}, "sites": [["K", "2b", 0, 0, 0], ["Ca", "2c", "1/3", "2/3", 0.25], ["Mo", "2d", "2/3", "1/3", 0.25], ["F", "12i", 0.0243, 0.377, 0.6471]], "relaxed_in": "r²SCAN+U (U = 2.7 eV on Mo)", "starting_structure": "a calculated one from the Alexandria database"}, "values": {"refractive_index_at_long_wavelengths": 1.46, "electronic_permittivity": 2.13, "refractive_index_at_589_nm": 1.47, "refractive_index_at_589_nm_by_polarisation": {"across c": 1.48, "along c": 1.45}, "birefringence_at_long_wavelengths": 0.029, "birefringence_at_589_nm": 0.031, "abbe_number": 66, "onset_of_direct_absorption_at_1_per_μm_eV": 7.08, "onset_above_band_gap_eV": 2.51, "onset_of_direct_absorption_at_10_per_μm_eV": 8.42, "direct_absorption_at_589_nm_per_μm": 0, "efficiency_of_an_ideal_solar_cell_0.5_μm_thick_by_direct_absorption_percent": 0.0}, "ground_state": {"method": "r²SCAN+U", "program": "dft", "energy_above_hull_meV_per_atom": 43, "magnetic_order": "ferromagnetic", "kind_of_order_is_decided_in_this_method": false}, "notes_on_the_results": {"notes": ["Every transition is moved up by 0.06 eV, which makes the least direct gap 4.57 eV, as in HSE06. That is also its band gap.", "The transition across r²SCAN+U's least direct gap, at Γ, is forbidden or nearly so: its Kane energy 2|p|²/m is under 0.01 eV. No transition at that point up to 3.0 eV higher has a mean Kane energy of 1 eV.", "Direct absorption that is under 1 per μm, but can still matter in a thick piece, begins at the least direct gap of 4.57 eV.", "The polarisations' onsets lie close together: their spread, from where one reaches 1 per μm to where all do, is 0.05 eV.", "Up to 12 eV, the mean ε₂, smoothed by 0.1 eV, has peaks of 0.14 at 7.3 eV, 3.0 at 8.9 eV, 3.2 at 9.8 eV and 2.7 at 10.8 eV.", "The remaining notes are on the crystal's structure and ground state.", "The magnetic order is undecided, since the lowest states are too close to rank with confidence.", "The gap depends on the order: in r²SCAN+U and on the same k-points, another state, with opposed spins and no net moment, has a gap that is 0.12 eV wider."]}, "run_times": {"this_property": ["HSE06 single point, 2 runs (18 atoms, 32 k-points, spin-polarised): 20 s each on 16 vCPUs (Intel Xeon).", "PBEsol+U single point (18 atoms, 12 k-points, spin-polarised): 14 s on 4 vCPUs (Intel Xeon).", "r²SCAN+U single point with independent-particle optics (18 atoms, 150 k-points, 75-point k-mesh for the optics, 162 bands, k·p interpolation between the k-points, spin-polarised): 40 s on 16 vCPUs (Intel Xeon).", "r²SCAN+U single point with independent-particle optics (18 atoms, 150 k-points, 1 k-point for the optics, 59 empty bands, spin-polarised): 40 s on 16 vCPUs (Intel Xeon).", "Together these used 33 vCPU-minutes."]}}